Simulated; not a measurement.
{"formula": "GaVI4", "space_group": "P2/m", "property": "magnetic ground state among collinear orders", "method": {"name": "r²SCAN+U+rVV10 (U = 1 eV on V)", "program": "dft", "known_error": "On oxides and halides with a U in our tests, it told rightly whether a magnet has a net moment or is an antiferromagnet in 158 of 184, missed measured ordered moments by 0.3 μB on average, and gave an order to 10 of 11 that really have none. Its competing phases and elements may have used any of our builds. Put on one zero, their energies agreed within 0.13 meV per atom in nine of ten, but about one magnetic run in fifty ended in another state."}, "notes": ["The moments are spins alone, and a site's is that within a sphere whose radius is about 0.4 of its atom's shortest bond.", "A label such as I1 counts that element's sites, in the structure's order.", "The values with spin–orbit coupling rest on a further run, with no atom moved and the spins started along c. All the others leave it out."], "caution": "Some of these results are doubtful; see the notes after them.", "structure": {"cell": {"a": 6.725, "b": 4.108, "c": 7.249, "beta": 91.37}, "sites": [["Ga", "1a", 0, 0, 0], ["V", "1f", 0, 0.5, 0.5], ["I", "2m", 0.2385, 0, 0.3447], ["I", "2n", 0.2474, 0.5, 0.8208]], "relaxed_in": "r²SCAN+U+rVV10 (U = 1 eV on V)", "starting_structure": "a calculated one from the Alexandria database"}, "values": {"magnetic_order": "antiferromagnetic", "kind_of_order_is_decided_in_this_method": false, "net_moment_μB_per_formula_unit": 0.0, "site_moments_μB": {"Ga": [0.21, -0.21], "V": [2.6, -2.6], "I1": [0.07, -0.07], "I2": [0.1, -0.1]}, "with_spin_orbit": {"sizes_of_spin_moments_μB": {"Ga": 0.22, "V": 2.6}}, "without_it_on_the_same_k_points": {"sizes_of_spin_moments_μB": {"Ga": 0.23, "V": 2.6}}, "list_of_orders": [{"order": "spins opposed in none of the V–V pairs at 4.10 Å, half at 6.73 Å and none at 7.26 Å", "energy_meV_per_magnetic_atom": -1.7}, {"order": "the ground state's order (spins opposed in none of the V–V pairs at 4.10 Å, all at 6.73 Å and none at 7.26 Å)", "energy_meV_per_magnetic_atom": -1.3}, {"order": "parallel spins", "energy_meV_per_magnetic_atom": 0}, {"order": "spins opposed in all of the V–V pairs at 4.10 Å, all at 6.73 Å and none at 7.26 Å", "energy_meV_per_magnetic_atom": 60}]}, "ground_state": {"method": "r²SCAN+U+rVV10", "program": "dft", "energy_above_hull_meV_per_atom": 68}, "notes_on_the_results": {"notes": ["By their coarse meshes of k-points, the list's energies can be several meV off.", "The magnetic order is undecided, since the lowest states are too close to rank with confidence. One of them has a net moment of 2.2 μB per formula unit, and the values are for another. Spins are parallel out to 4.11 Å, and opposed in all of the V–V pairs at 6.72 Å and in none at 7.25 Å. The spins form alternating (100) layers, 6.7 Å apart.", "This is the lowest state found from ten collinear starts. The list's distances and energies, per V, are from rougher runs with fewer k-points, on the structure relaxed from parallel spins. With the two compared states relaxed and with the full k-points, this state lies 2.3 meV per V below parallel spins. The order that is lowest in the list ends 0.9 meV per V above this one. The list leaves out further states, from +64 up.", "The electrons with a U may settle in several states, and this is the lowest that a search found in this cell.", "The crystal comes out as a metal with its U, which suits insulators: a U favours moments, and an order of charges or orbitals that would open a gap can be missed."]}}